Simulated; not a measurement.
{"property": "XPS core-level shifts at a defect", "host": "Hf₀.₅Zr₀.₅O₂ in hafnia's polar orthorhombic form, with Hf and Zr in alternate (001) planes", "formula": "HfZrO4", "space_group": "Pc", "defect": "Ta on a site of Hf next to an interstitial O", "symbol": "Ta_Hf–O_i(+1)", "charge": 1, "series": ["Core-level shifts of Ta in Hf₀.₅Zr₀.₅O₂ in hafnia's polar orthorhombic form, with Hf and Zr in alternate (001) planes", "Core-level shifts of the host's atoms around a guest on a site of Hf next to an interstitial O in Hf₀.₅Zr₀.₅O₂ in hafnia's polar orthorhombic form, with Hf and Zr in alternate (001) planes"], "method": "Every value is calculated by DFT, and not measured, in the plane-wave PAW program VASP 6.6.1. The cell has 144 sites, on a lattice from r²SCAN in our DFT code, with one mean-value k-point, a cutoff of 410 eV and the PAW files Hf_sv_GW, O, Ta_pv and Zr_sv. The start is the lowest state of this charge in an earlier search of many sites, shapes and spins, in r²SCAN and HSE06. Its relaxation is in the meta-GGA r²SCAN, as a closed shell. That state's bonds, charges and core levels are used to choose at most three atoms, within 5.5 Å of the defect. On that structure, r²SCAN, the screened hybrid HSE06 and the GGA PBEsol give each one's binding energy as the difference of two total energies (ΔSCF), without and with a whole core hole. Its electron leaves the cell, the valence electrons relax, and the atoms and the other core electrons are held. The hole has no spin, and there is no spin–orbit coupling. Such an energy holds a constant of the PAW file, so only its shift is given, from a reference in the same supercell. Our own code aligns each cell with the perfect one by its far atoms' core levels, and takes out the potential of a charged defect's images, as Kumagai and Oba's point charges (Phys. Rev. B 89, 195205) in the crystal's calculated static permittivity. Bader charges are from critic2, with the smooth valence density summed in the whole density's basins, so they can differ from all-electron ones. The warm-ups start from neutral atoms' density, which in a charged cell draws a harmless warning from VASP's mixer (BRMIX).", "definitions": "A positive shift is to a higher binding energy. It's that between two peaks of one sample, with one Fermi level, in the limit of few defects. A defect that moves the Fermi level also moves all the peaks together, which isn't counted. A charged defect's own potential is counted, with no screening by free carriers or by a nearby defect of the other sign. The initial-state part is from the Kohn–Sham core level in the ground state, and the screening part is the rest, which is negative where the electrons screen the hole better than at the reference. The final state is the one that an SCF with a closed shell reached, and there are no satellites, widths or intensities. Few atoms lie beside a dilute defect, so a shift doesn't show that its peak could be seen. A small v is a vacancy.", "lab_check": "This method missed its lab check, whose mark was a mean miss of 25%. On 36 shifts of a host's atom with one or two known bonds changed, r²SCAN's mean miss was 0.63 eV, or 56% of the measured shifts' mean size (59% in HSE06 and 52% in PBEsol). Of the 34 that were measured at 0.3 eV or more, it gave 33 the right sign and 1 almost no shift, but it gave the smaller shift of Si–H in silicon the wrong sign. All are lines of O, C, Si, Ge or As, so no metal's line was checked, and none was measured at a lone defect in a bulk crystal. They are of the same bond at a surface, at an interface or in a film, where its strain, screening and charge differ. Our shift was too large in 13 of the 14 where our defect was charged (mostly O–H), and too small in 15 of the 22 where it was neutral. On 6 shifts between two forms of a guest, mostly in heavily doped or implanted samples, r²SCAN's mean miss was 2.55 eV (89%), with every sign right. Most of that miss is from two shifts in SiO₂ between forms of opposite charge, which it made about 2.5 times too large.", "known_error": "In our tests in r²SCAN, a cell about twice as large moved 35 shifts at 16 charged defects by a mean 0.02 eV (1.5% of their mean size) and at most 0.08, and 12 shifts at 6 neutral ones by a mean 0.04 eV (6%) and at most 0.15, at a deep defect in silicon. A cutoff of 600 eV with harder PAW files for the light elements moved 20 shifts by a mean 0.01 eV (0.7%). Like atoms' core levels in the perfect cells differ by up to 0.04 eV, and mostly by under 0.01, so a shift of under 0.1 eV means little. Searching 61 defects again, with three times the random moves, found a lower state at 7 of their 183 stable charges (4%).", "notes": ["In our test on one pair of gas molecules, the frozen core of this PAW file for Ta made the Ta 4f shift 16% larger than all-electron ΔSCF's in PySCF."], "lines": [{"line": "Ta 4f", "atom": "Ta1", "which": "the defect's own Ta", "neighbours_in_r²SCAN": "7 O at 1.94 to 2.18 Å", "Bader_charge_in_r²SCAN_e": 2.93, "against": "the line of Ta_Hf(+1) in the same crystal", "shift_eV": {"r²SCAN": -0.1, "HSE06": -0.09, "PBEsol": -0.1}, "agreement_between_methods": "The three methods agree that it's within 0.1 eV of zero. They span 0.01 eV.", "parts_in_r²SCAN_eV": {"initial_state": -0.09, "screening": -0.01}, "alignment_and_images_included_in_r²SCAN_eV": 0.04, "reference_sites_in_r²SCAN": [{"neighbours": "7 O at 1.93 to 2.21 Å", "Bader_charge_e": 2.94}]}, {"line": "O 1s", "atom": "O2", "which": "part of the defect itself, on no site of O's own or sharing one", "neighbours_in_r²SCAN": "1 O at 1.45 Å, 2 Zr at 2.10 to 2.14 Å and 1 Hf at 2.70 Å", "Bader_charge_in_r²SCAN_e": -0.7, "against": "the mean line of O's sites in the perfect crystal", "shift_eV": {"r²SCAN": 2.41, "HSE06": 2.54, "PBEsol": 2.31}, "agreement_between_methods": "The three methods agree on the sign. They span 0.23 eV, or 10% of their mean size.", "parts_in_r²SCAN_eV": {"initial_state": 2.36, "screening": 0.05}, "alignment_and_images_included_in_r²SCAN_eV": 0.13, "reference_sites_in_r²SCAN": [{"share": 0.25, "neighbours": "2 Hf at 2.12 to 2.24 Å and 2 Zr at 2.15 to 2.26 Å", "Bader_charge_e": -1.34, "shift_from_the_mean_eV": 0.21}, {"share": 0.25, "neighbours": "2 Hf at 2.13 to 2.25 Å and 2 Zr at 2.13 to 2.26 Å", "Bader_charge_e": -1.34, "shift_from_the_mean_eV": 0.23}, {"share": 0.25, "neighbours": "2 Hf at 2.04 to 2.13 Å and 1 Zr at 2.17 Å", "Bader_charge_e": -1.32, "shift_from_the_mean_eV": -0.22}, {"share": 0.25, "neighbours": "2 Zr at 2.04 to 2.16 Å and 1 Hf at 2.13 Å", "Bader_charge_e": -1.32, "shift_from_the_mean_eV": -0.22}]}, {"line": "Zr 3d", "atom": "Zr8", "which": "the Zr whose bonds the defect changes most, or one of several such, which is on or near a site of its own, 2.1 Å from the nearest part of the defect", "neighbours_in_r²SCAN": "8 O at 2.09 to 2.34 Å", "Bader_charge_in_r²SCAN_e": 2.67, "against": "the line of Zr in the perfect crystal", "shift_eV": {"r²SCAN": 0.12, "HSE06": 0.13, "PBEsol": 0.1}, "agreement_between_methods": "The three methods don't settle the sign, as at least one is within 0.1 eV of zero. They span 0.03 eV, or 26% of their mean size.", "parts_in_r²SCAN_eV": {"initial_state": 0.13, "screening": -0.01}, "alignment_and_images_included_in_r²SCAN_eV": 0.12, "reference_sites_in_r²SCAN": [{"neighbours": "7 O at 2.04 to 2.26 Å", "Bader_charge_e": 2.67}]}], "structure_in_r²SCAN": {"shape": "One Ta lies on a 7-fold site of Hf, with 7 O at 1.94 to 2.18 Å. One O lies 0.77 Å from a 3-fold site of O, with 1 O at 1.45 Å, 2 Zr at 2.10 to 2.14 Å and 1 Hf at 2.70 Å. Those two atoms are 3.00 Å apart. Of the host's other atoms, these have drawn apart: Zr–O from 2.16 to 2.86 Å. The site of O that holds O and O is of kind 4 of 4, which has 2 Zr at 2.04 to 2.16 Å and 1 Hf at 2.13 Å in the perfect crystal.", "largest_force_eV_per_Å": 0.03, "triplet_above_the_closed_shell_at_this_structure_and_k_point_eV": 3.7, "nearest_and_most_shifted_atoms": {"columns": "atom, x, y and z (Å from the defect's middle), Bader charge (e), and initial-state shift (eV; Hf 4f, O 1s, Ta 4f and Zr 3d) from its own site in the perfect crystal, or for one of the defect's own atoms from its reference", "rows": ["Ta1 -0.275 -0.501 -1.389 +2.93 -0.09", "O2 0.276 0.501 1.389 -0.70 +2.36", "O3 0.126 0.925 0.010 -0.68 +2.61", "O4 -1.159 1.117 -2.007 -1.25 +0.62", "O5 0.770 -1.793 -2.482 -1.29 +0.64", "O6 -1.524 -1.313 -0.014 -1.30 +0.60", "O7 -1.796 -1.402 -2.476 -1.31 +0.55", "Zr8 -0.625 2.396 1.447 +2.67 +0.13", "O9 1.437 0.561 -2.006 -1.29 +0.31", "Zr10 2.196 -0.437 1.432 +2.66 +0.10", "O11 1.016 -1.576 -0.001 -1.33 +0.42", "O12 1.599 0.514 3.374 -1.29 +0.01", "O13 -1.132 1.342 3.322 -1.31 +0.04", "O14 0.867 -1.827 2.620 -1.34 +0.12", "Hf15 -0.215 -0.401 3.885 +2.67 +0.19", "O16 2.852 1.284 0.623 -1.32 +0.24", "Hf17 2.339 2.265 -1.181 +2.68 +0.32"]}, "references": {"Ta_Hf(+1)": "One Ta lies on a 7-fold site of Hf, with 7 O at 1.93 to 2.21 Å."}, "primitive_cell_Å": ["0.0000 5.0511 0.0000", "-0.0077 0.0000 5.0781", "5.2654 0.0000 -0.0080"], "supercell_matrix": [[-2, 1, -1], [1, -2, -1], [-1, -2, 1]], "nearest_image_Å": 12.5}, "run_times": ["r²SCAN relaxation in VASP, with core levels and a triplet's single point, 2 runs (144 to 145 atoms): 1,055 to 1,368 s each on 16 vCPUs (Intel Xeon).", "r²SCAN relaxation of the perfect cell in VASP, with core levels (144 atoms): 748 s on 16 vCPUs (AMD EPYC).", "r²SCAN single point in VASP, and its Bader charges in critic2, 3 runs (144 to 145 atoms): 243 to 354 s each on 16 vCPUs (AMD EPYC, Intel Xeon).", "r²SCAN single points without a core hole and with each, in VASP, from a semilocal warm-up, 4 runs (144 to 145 atoms): 470 to 1,161 s each on 16 vCPUs (AMD EPYC, Intel Xeon).", "HSE06 single point without a core hole, in VASP, from a semilocal warm-up, 3 runs (144 to 145 atoms): 1,093 to 1,345 s each on 16 vCPUs (AMD EPYC, Intel Xeon).", "HSE06 single point with a core hole, in VASP, from a semilocal warm-up, 9 runs (144 to 145 atoms): 953 to 1,507 s each on 16 vCPUs (AMD EPYC, Intel Xeon).", "PBEsol single points without a core hole and with each, in VASP, from a semilocal warm-up, 4 runs (144 to 145 atoms): 362 to 577 s each on 16 vCPUs (AMD EPYC, Intel Xeon).", "PBEsol single point without a core hole, in VASP, from a semilocal warm-up (144 atoms): 122 s on 16 vCPUs (AMD EPYC)."]}